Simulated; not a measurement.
{"formula": "MnP4O12", "space_group": "P2_1", "property": "Bader charges", "method": {"name": "r²SCAN+U (U = 1.7 eV on Mn), with Bader's analysis of the density", "program": "our DFT code", "known_error": "In our tests on over 100 crystals, our DFT code's and VASP's mean charges of an element differed by 0.01 e in the median, and by about 0.3 e at most, in perchlorates, where our DFT code's match a calculation with all the electrons."}, "notes": ["Sites are numbered by element in the order of the structure's list, and are given only where an element's atoms differ by 0.05 e or more.", "A Bader charge is not an oxidation state: in a salt it's usually smaller, and in an alloy it also counts how the atoms share the space.", "Our own script averages the atoms' charges, and gives any maximum of the density on a bond between two like atoms of a non-metal or metalloid to those atoms.", "The remaining notes are on the crystal's structure and ground state.", "In our tests on oxides, the gap in r²SCAN with a U missed measured ones by 0.5 eV on average, and was about as often too wide as too narrow.", "r²SCAN+U can choose the wrong magnetic order, or give one to a crystal that really has none."], "caution": "The crystal's structure or ground state is in some doubt; see the notes after the results.", "values": {"mean_charges_e": {"Mn": 2.15, "P": 3.87, "O": -1.47}, "charges_of_unlike_sites_e": {"P1": 3.83, "P2": 3.84, "P3": 3.91, "P4": 3.9, "O1": -1.36, "O2": -1.39, "O3": -1.48, "O4": -1.39, "O5": -1.4, "O6": -1.41, "O7": -1.4, "O8": -1.46, "O9": -1.58, "O10": -1.59, "O11": -1.58, "O12": -1.58}, "mean_basin_volumes_Å3": {"Mn": 6.5, "P": 2.9, "O": 16.0}}, "structure": {"cell": {"a": 5.018, "b": 13.242, "c": 7.259, "beta": 101.63}, "sites": [["Mn", "2a", 0.009, -0.0001, 0.0139], ["P", "2a", 0.2758, 0.5943, 0.3624], ["P", "2a", 0.3854, 0.9449, 0.4103], ["P", "2a", 0.4686, 0.3633, 0.9303], ["P", "2a", 0.4816, 0.136, 0.949], ["O", "2a", 0.1228, 0.5086, 0.2431], ["O", "2a", 0.1336, 0.9829, 0.273], ["O", "2a", 0.1365, 0.688, 0.3862], ["O", "2a", 0.1968, 0.3781, 0.9835], ["O", "2a", 0.2139, 0.1212, 1.0091], ["O", "2a", 0.2827, 0.5785, 0.9344], ["O", "2a", 0.3037, 0.9272, 0.9624], ["O", "2a", 0.3531, 0.8945, 0.5813], ["O", "2a", 0.4192, 0.5429, 0.5536], ["O", "2a", 0.4423, 0.7511, 0.0211], ["O", "2a", 0.4464, 0.3756, 0.7135], ["O", "2a", 0.4586, 0.1149, 0.7354]], "relaxed_in": "r²SCAN+U (U = 1.7 eV on Mn)", "starting_structure": "a calculated one from the Alexandria database"}, "ground_state": {"method": "r²SCAN+U", "program": "our DFT code", "energy_above_hull_meV_per_atom": 41, "magnetic_order": "ferromagnetic", "kind_of_order_is_decided_in_this_method": false}, "notes_on_the_results": {"notes": ["The basins leave out 11% of the cell, where the density is under 0.001 electrons per bohr³.", "The remaining notes are on the crystal's structure and ground state.", "Another structure of this formula, one from the Materials Project in space group Pbcn, lies 9 meV per atom below the crystal.", "The magnetic order is undecided, since the lowest states are too close to rank with confidence."]}, "run_times": {"this_property": ["Our DFT code, r²SCAN+U single point with Bader charges (34 atoms, 80 k-points, spin-polarised): 1.8 min on 16 vCPUs (AMD EPYC)."]}}